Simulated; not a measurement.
{"formula": "GaCrGeO6", "space_group": "P4_2nm", "property": "plasma frequency and Fermi velocity", "method": {"name": "r²SCAN+U (U = 1 eV on Cr)", "program": "The DFT code and BoltzTraP2 26.3.1", "known_error": "In our tests on 28 metals, its plasma frequencies missed the measured ones by 13% in the median and were mostly too high, most of all in the magnets Fe and FeSn, at 1.7 and 2.6 times the measured."}, "notes": ["BoltzTraP2 interpolated the bands from 288 irreducible k-points. The sums over the Fermi surface are at 300 K, without spin–orbit coupling. The plasma frequency is Drude's, unscreened. All electrons are taken to have one mean free path λ, which isn't calculated. Correlations that make electrons heavier are left out.", "These figures depend on the U, and this method can leave a real Mott insulator metallic.", "These are the figures of the magnetic order that is given, and can change much with that order.", "The remaining notes are on the crystal's structure and ground state.", "r²SCAN+U can choose the wrong magnetic order, or give one to a crystal that really has none."], "caution": "Some of these results are doubtful; see the notes after them.", "structure": {"cell": {"a": 4.425, "c": 8.733}, "sites": [["Ga", "2a", 0, 0, 0], ["Cr", "2a", 0, 0, 0.3337], ["Ge", "2a", 0, 0, 0.667], ["O", "4c", 0.1889, 0.1889, 0.4978], ["O", "4c", 0.1996, 0.1996, 0.1717], ["O", "4c", 0.2031, 0.2031, 0.8274]], "relaxed_in": "r²SCAN+U (U = 1 eV on Cr)", "starting_structure": "a calculated one from the Alexandria database"}, "values": {"plasma_frequency_eV": 0.44, "rms_fermi_velocity_1e5_m_per_s": 1.22, "resistivity_times_mean_free_path_1e-16_ohm_m2": 319, "lowest_plasma_frequency_eV": 0.44, "highest_plasma_frequency_eV": 0.45, "resistivity_times_mean_free_path_along_best_axis_1e-16_ohm_m2": 290, "resistivity_times_mean_free_path_along_worst_axis_1e-16_ohm_m2": 336, "spin_polarisation_of_current_percent": 100}, "ground_state": {"method": "r²SCAN+U", "program": "dft", "energy_above_hull_meV_per_atom": 91, "magnetic_order": "ferromagnetic", "kind_of_order_is_decided_in_this_method": false}, "notes_on_the_results": {"notes": ["The plasma frequency is 0.44 eV in the ab plane and 0.45 along c, with a root mean square of 0.44.", "The resistivity times λ is 336 × 10⁻¹⁶ Ω m² in the ab plane and 290 along c, with a harmonic mean of 319.", "The mean plasma frequency is 0.44 eV for the majority spin and 0.00 eV for the minority spin, which add in squares. In these sums the two spins have 0.05 and 0.00 states per eV and atom. With one relaxation time, the current's spin polarisation is 100%, in favour of the majority spin.", "In this method it has few carriers, whose number rests on a slight overlap of the bands, so these figures are only rough.", "The remaining notes are on the crystal's structure and ground state.", "The magnetic order is undecided, since the lowest states are too close to rank with confidence.", "The crystal comes out as a metal with its U, which suits insulators: a U favours moments, and an order of charges or orbitals that would open a gap can be missed."]}, "run_times": {"this_property": ["r²SCAN+U single point with band energies, 5 runs (18 atoms, 512 k-points, spin-polarised): from 32 s (bands at 56 k-points) to 1.7 min (bands at 320 k-points) on 16 vCPUs, summing to 5.3 min.", "BoltzTraP2, band interpolation and Boltzmann transport, 3 runs (18 atoms): from 2 s (7 bands, 56 irreducible k-points) to 2 s (6 bands, 288 irreducible k-points) on 4 vCPUs (Intel Xeon), summing to 6 s.", "Together these used 85 vCPU-minutes."]}}